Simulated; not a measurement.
{"property": "XPS core-level shifts at a defect", "host": "In₀.₅Ga₀.₅As, with In and Ga in alternate (001) planes (the real alloy is mostly random)", "formula": "InGaAs2", "space_group": "P-4m2", "defect": "As on a site of In", "symbol": "As_In(+2)", "charge": 2, "series": ["Core-level shifts of the host's atoms around native defects in In₀.₅Ga₀.₅As, with In and Ga in alternate (001) planes (the real alloy is mostly random)"], "method": "Every value is calculated by DFT, and not measured, in the plane-wave PAW program VASP 6.6.1. The cell has 216 sites, on a lattice from r²SCAN in our DFT code, with one mean-value k-point, a cutoff of 410 eV, a finer grid for the density than usual and the PAW files As_GW, Ga_GW and In. The Ga that gets a hole has Ga_d_GW instead, whose d shell is in the valence, both with the hole and without, but not in the relaxation or the table of atoms. The In that gets a hole has In_d instead, whose d shell is in the valence, both with the hole and without, but not in the relaxation or the table of atoms. The start is the lowest state of this charge in an earlier search of many sites, shapes and spins, in r²SCAN and HSE06. Its relaxation is in the meta-GGA r²SCAN, as a closed shell. That state's bonds, charges and core levels are used to choose at most three atoms, within 5.5 Å of the defect. On that structure, r²SCAN, the screened hybrid HSE06 and the GGA PBEsol give each one's binding energy as the difference of two total energies (ΔSCF), without and with a whole core hole. Its electron leaves the cell, the valence electrons relax, and the atoms and the other core electrons are held. The hole has no spin, and there is no spin–orbit coupling. Such an energy holds a constant of the PAW file, so only its shift is given, from a reference in the same supercell. Our own code aligns each cell with the perfect one by its far atoms' core levels, and takes out the potential of a charged defect's images, as Kumagai and Oba's point charges (Phys. Rev. B 89, 195205) in the crystal's calculated static permittivity. Bader charges are from critic2, with the smooth valence density summed in the whole density's basins, so they can differ from all-electron ones. The warm-ups start from neutral atoms' density, which in a charged cell draws a harmless warning from VASP's mixer (BRMIX).", "definitions": "A positive shift is to a higher binding energy. It's that between two peaks of one sample, with one Fermi level, in the limit of few defects. A defect that moves the Fermi level also moves all the peaks together, which isn't counted. A charged defect's own potential is counted, with no screening by free carriers or by a nearby defect of the other sign. The initial-state part is from the Kohn–Sham core level in the ground state, and the screening part is the rest, which is negative where the electrons screen the hole better than at the reference. The final state is the one that an SCF with a closed shell reached, and there are no satellites, widths or intensities. Few atoms lie beside a dilute defect, so a shift doesn't show that its peak could be seen. A small v is a vacancy.", "lab_check": "This method missed its lab check, whose mark was a mean miss of 25%. On 36 shifts of a host's atom with one or two known bonds changed, r²SCAN's mean miss was 0.63 eV, or 56% of the measured shifts' mean size (59% in HSE06 and 52% in PBEsol). Of the 34 that were measured at 0.3 eV or more, it gave 33 the right sign and 1 almost no shift, but it gave the smaller shift of Si–H in silicon the wrong sign. All are lines of O, C, Si, Ge or As, so no metal's line was checked, and none was measured at a lone defect in a bulk crystal. They are of the same bond at a surface, at an interface or in a film, where its strain, screening and charge differ. Our shift was too large in 13 of the 14 where our defect was charged (mostly O–H), and too small in 15 of the 22 where it was neutral. On 6 shifts between two forms of a guest, mostly in heavily doped or implanted samples, r²SCAN's mean miss was 2.55 eV (89%), with every sign right. Most of that miss is from two shifts in SiO₂ between forms of opposite charge, which it made about 2.5 times too large.", "known_error": "In our tests in r²SCAN, a cell about twice as large moved 35 shifts at 16 charged defects by a mean 0.02 eV (1.5% of their mean size) and at most 0.08, and 12 shifts at 6 neutral ones by a mean 0.04 eV (6%) and at most 0.15, at a deep defect in silicon. A cutoff of 600 eV with harder PAW files for the light elements moved 20 shifts by a mean 0.01 eV (0.7%). Like atoms' core levels in the perfect cells differ by up to 0.04 eV, and mostly by under 0.01, so a shift of under 0.1 eV means little. Searching 47 defects again, with three times the random moves, found a state that was over 0.1 eV lower at 5 of their 154 stable charges (3%), all in oxides.", "notes": ["With one k-point, atoms that should be alike beside a deep defect in silicon can differ in their places and shifts, and the most shifted of them is the one given. This host's narrow gap probably gives it the same error.", "This PAW file for As freezes the shallow 3d shell that holds the hole, which can put its shifts off, above all beside O or F. "], "lines": [{"line": "As 3d", "atom": "As1", "which": "part of the defect itself, on no site of As's own or sharing one", "neighbours_in_r²SCAN": "4 As at 2.50 Å", "Bader_charge_in_r²SCAN_e": 0.07, "against": "the line of As in the perfect crystal", "no_value": {"r²SCAN": "With the core hole, a level was partly filled."}}, {"line": "Ga 2p", "atom": "Ga15", "which": "of the Ga at and around the defect, the one with the largest initial-state shift, which is on or near a site of its own, 4.2 Å from the nearest part of the defect", "neighbours_in_r²SCAN": "4 As at 2.45 to 2.57 Å", "Bader_charge_in_r²SCAN_e": 0.67, "against": "the line of Ga in the perfect crystal", "shift_eV": {"r²SCAN": 0.47, "HSE06": 0.5, "PBEsol": 0.44}, "agreement_between_methods": "The three methods agree on the sign. They span 0.06 eV, or 13% of their mean size.", "parts_in_r²SCAN_eV": {"initial_state": 0.49, "screening": -0.02}, "alignment_and_images_included_in_r²SCAN_eV": 0.29, "reference_sites_in_r²SCAN": [{"neighbours": "4 As at 2.48 Å", "Bader_charge_e": 0.68}]}, {"line": "In 3d", "atom": "In8", "which": "of the In at and around the defect, the one with the largest initial-state shift, which is on or near a site of its own, 4.2 Å from the nearest part of the defect", "neighbours_in_r²SCAN": "4 As at 2.61 to 2.68 Å", "Bader_charge_in_r²SCAN_e": 0.7, "against": "the line of In in the perfect crystal", "shift_eV": {"r²SCAN": 0.46, "HSE06": 0.48, "PBEsol": 0.43}, "agreement_between_methods": "The three methods agree on the sign. They span 0.05 eV, or 11% of their mean size.", "parts_in_r²SCAN_eV": {"initial_state": 0.47, "screening": -0.01}, "alignment_and_images_included_in_r²SCAN_eV": 0.29, "reference_sites_in_r²SCAN": [{"neighbours": "4 As at 2.63 Å", "Bader_charge_e": 0.71}]}], "structure_in_r²SCAN": {"shape": "One As lies on a 4-fold site of In, with 4 As at 2.50 Å.", "largest_force_eV_per_Å": 0.03, "triplet_above_the_closed_shell_at_this_structure_and_k_point_eV": 0.61, "nearest_and_most_shifted_atoms": {"columns": "atom, x, y and z (Å from the defect's middle), Bader charge (e), and initial-state shift (eV; As 3d, Ga 2p and In 3d) from its own site in the perfect crystal, or for one of the defect's own atoms from its reference. The initial-state shifts of Ga and In are rough here, with the d shell frozen, which has moved them by up to 0.6 eV, or more than their size", "rows": ["As1 0.000 0.000 0.000 +0.07 +2.64", "As2 -1.983 -0.009 -1.517 -0.43 +1.22", "As3 1.984 -0.009 -1.516 -0.43 +1.22", "As4 0.000 -1.991 1.508 -0.43 +1.22", "As5 0.001 1.987 1.514 -0.44 +1.21", "In6 -4.159 -0.002 0.055 +0.70 +0.48", "In7 4.160 -0.002 0.055 +0.70 +0.48", "In8 0.001 4.162 -0.057 +0.70 +0.48", "Ga9 -2.132 2.025 2.949 +0.67 +0.51", "Ga10 2.133 2.025 2.950 +0.67 +0.51", "Ga11 -2.027 2.127 -2.952 +0.67 +0.51", "Ga12 2.029 2.127 -2.952 +0.67 +0.51", "In13 0.001 -4.167 -0.062 +0.70 +0.48", "Ga14 2.134 -2.035 2.948 +0.67 +0.52", "Ga15 -2.133 -2.036 2.948 +0.67 +0.52", "Ga16 -2.028 -2.144 -2.954 +0.67 +0.51"]}, "primitive_cell_Å": ["4.1530 0.0000 0.0000", "0.0000 4.1530 0.0000", "0.0000 0.0000 5.9224"], "supercell_matrix": [[3, -3, 0], [3, 3, 0], [0, 0, 3]], "nearest_image_Å": 17.6}, "run_times": ["r²SCAN relaxation in VASP, with core levels and a triplet's single point (216 atoms): 1,958 s on 16 vCPUs (AMD EPYC).", "r²SCAN relaxation of the perfect cell in VASP, with core levels (216 atoms): 1,506 s on 16 vCPUs (AMD EPYC).", "r²SCAN single point in VASP, and its Bader charges in critic2, 2 runs (216 atoms): 728 to 931 s each on 16 vCPUs (AMD EPYC, Intel Xeon).", "r²SCAN single points without a core hole and with each, in VASP, from a semilocal warm-up, 6 runs (216 atoms): 770 to 2,964 s each on 16 vCPUs (AMD EPYC, Intel Xeon).", "HSE06 single point without a core hole, in VASP, from a semilocal warm-up, 5 runs (216 atoms): 2,165 to 3,449 s each on 16 vCPUs (AMD EPYC, Intel Xeon).", "HSE06 single point with a core hole, in VASP, from a semilocal warm-up, 4 runs (216 atoms): 2,270 to 4,548 s each on 16 vCPUs (AMD EPYC).", "PBEsol single points without a core hole and with each, in VASP, from a semilocal warm-up, 4 runs (216 atoms): 538 to 817 s each on 16 vCPUs (AMD EPYC).", "PBEsol single point without a core hole, in VASP, from a semilocal warm-up (216 atoms): 262 s on 16 vCPUs (AMD EPYC)."]}